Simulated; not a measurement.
{"property": "XPS core-level shifts at a defect", "host": "rock-salt MgO", "formula": "MgO", "space_group": "Fm-3m", "defect": "Pb on a site of Mg", "symbol": "Pb_Mg(0)", "charge": 0, "series": ["Core-level shifts of Pb in rock-salt MgO", "Core-level shifts of the host's atoms around a guest on a site of Mg in rock-salt MgO"], "method": "Every value is calculated by DFT, and not measured, in the plane-wave PAW program VASP 6.6.1. The cell has 160 sites, on a lattice from r²SCAN in our DFT code, with one mean-value k-point, a cutoff of 410 eV and the PAW files Mg_GW, O and Pb_d. The start is the lowest state of this charge in an earlier search of many sites, shapes and spins, in r²SCAN and HSE06. Its relaxation is in the meta-GGA r²SCAN, as a closed shell. That state's bonds, charges and core levels are used to choose at most three atoms, within 5.5 Å of the defect. On that structure, r²SCAN, the screened hybrid HSE06 and the GGA PBEsol give each one's binding energy as the difference of two total energies (ΔSCF), without and with a whole core hole. Its electron leaves the cell, the valence electrons relax, and the atoms and the other core electrons are held. The hole has no spin, and there is no spin–orbit coupling. Such an energy holds a constant of the PAW file, so only its shift is given, from a reference in the same supercell. Our own code aligns each cell with the perfect one by its far atoms' core levels, and takes out the potential of a charged defect's images, as Kumagai and Oba's point charges (Phys. Rev. B 89, 195205) in the crystal's calculated static permittivity. Bader charges are from critic2, with the smooth valence density summed in the whole density's basins, so they can differ from all-electron ones. The warm-ups start from neutral atoms' density, which in a charged cell draws a harmless warning from VASP's mixer (BRMIX).", "definitions": "A positive shift is to a higher binding energy. It's that between two peaks of one sample, with one Fermi level, in the limit of few defects. A defect that moves the Fermi level also moves all the peaks together, which isn't counted. A charged defect's own potential is counted, with no screening by free carriers or by a nearby defect of the other sign. The initial-state part is from the Kohn–Sham core level in the ground state, and the screening part is the rest, which is negative where the electrons screen the hole better than at the reference. The final state is the one that an SCF with a closed shell reached, and there are no satellites, widths or intensities. Few atoms lie beside a dilute defect, so a shift doesn't show that its peak could be seen. A small v is a vacancy.", "lab_check": "This method missed its lab check, whose mark was a mean miss of 25%. On 36 shifts of a host's atom with one or two known bonds changed, r²SCAN's mean miss was 0.63 eV, or 56% of the measured shifts' mean size (59% in HSE06 and 52% in PBEsol). Of the 34 that were measured at 0.3 eV or more, it gave 33 the right sign and 1 almost no shift, but it gave the smaller shift of Si–H in silicon the wrong sign. All are lines of O, C, Si, Ge or As, so no metal's line was checked, and none was measured at a lone defect in a bulk crystal. They are of the same bond at a surface, at an interface or in a film, where its strain, screening and charge differ. Our shift was too large in 13 of the 14 where our defect was charged (mostly O–H), and too small in 15 of the 22 where it was neutral. On 6 shifts between two forms of a guest, mostly in heavily doped or implanted samples, r²SCAN's mean miss was 2.55 eV (89%), with every sign right. Most of that miss is from two shifts in SiO₂ between forms of opposite charge, which it made about 2.5 times too large.", "known_error": "In our tests in r²SCAN, a cell about twice as large moved 35 shifts at 16 charged defects by a mean 0.02 eV (1.5% of their mean size) and at most 0.08, and 12 shifts at 6 neutral ones by a mean 0.04 eV (6%) and at most 0.15, at a deep defect in silicon. A cutoff of 600 eV with harder PAW files for the light elements moved 20 shifts by a mean 0.01 eV (0.7%). Like atoms' core levels in the perfect cells differ by up to 0.04 eV, and mostly by under 0.01, so a shift of under 0.1 eV means little. Searching 47 defects again, with three times the random moves, found a state that was over 0.1 eV lower at 5 of their 154 stable charges (3%), all in oxides.", "notes": ["Pb's PAW file holds its 5s and 5p shells frozen. It wasn't tested, but in our tests on gas molecules such files made W's and Pt's 4f shifts 31 and 4% larger than all-electron ΔSCF's in PySCF.", "In our test on one pair of gas molecules, the frozen core of this PAW file for Mg made the Mg 2p shift 13% larger than all-electron ΔSCF's in PySCF."], "lines": [{"line": "Pb 4f", "atom": "Pb1", "which": "the defect's own Pb", "neighbours_in_r²SCAN": "6 O at 2.33 to 2.34 Å", "Bader_charge_in_r²SCAN_e": 1.19, "against": "the line of Pb_Mg(+2) in the same crystal", "shift_eV": {"r²SCAN": -2.49, "HSE06": -2.63, "PBEsol": -2.4}, "agreement_between_methods": "The three methods agree on the sign. They span 0.23 eV, or 9% of their mean size.", "parts_in_r²SCAN_eV": {"initial_state": -2.54, "screening": 0.05}, "alignment_and_images_included_in_r²SCAN_eV": -0.73, "reference_sites_in_r²SCAN": [{"neighbours": "6 O at 2.14 to 2.15 Å", "Bader_charge_e": 2.04}]}, {"line": "O 1s", "atom": "O7", "which": "the O whose bonds the defect changes most, or one of several such, which is on or near a site of its own, 2.3 Å from the nearest part of the defect", "neighbours_in_r²SCAN": "5 Mg at 1.95 to 2.16 Å and 1 Pb at 2.34 Å", "Bader_charge_in_r²SCAN_e": -1.59, "against": "the line of O in the perfect crystal", "shift_eV": {"r²SCAN": -0.57, "HSE06": -0.54, "PBEsol": -0.51}, "agreement_between_methods": "The three methods agree on the sign. They span 0.06 eV, or 11% of their mean size.", "parts_in_r²SCAN_eV": {"initial_state": -0.11, "screening": -0.46}, "alignment_and_images_included_in_r²SCAN_eV": 0.15, "reference_sites_in_r²SCAN": [{"neighbours": "6 Mg at 2.10 Å", "Bader_charge_e": -1.67}]}, {"line": "Mg 2p", "atom": "Mg18", "which": "of the Mg at and around the defect, the one with the largest initial-state shift, which is on or near a site of its own, 4.3 Å from the nearest part of the defect", "neighbours_in_r²SCAN": "6 O at 1.95 to 2.13 Å", "Bader_charge_in_r²SCAN_e": 1.66, "against": "the line of Mg in the perfect crystal", "shift_eV": {"r²SCAN": -0.37, "HSE06": -0.38, "PBEsol": -0.35}, "agreement_between_methods": "The three methods agree on the sign. They span 0.03 eV, or 8% of their mean size.", "parts_in_r²SCAN_eV": {"initial_state": -0.29, "screening": -0.08}, "alignment_and_images_included_in_r²SCAN_eV": 0.15, "reference_sites_in_r²SCAN": [{"neighbours": "6 O at 2.10 Å", "Bader_charge_e": 1.67}]}], "structure_in_r²SCAN": {"shape": "One Pb lies on a 6-fold site of Mg, with 6 O at 2.33 to 2.34 Å.", "largest_force_eV_per_Å": 0.02, "triplet_above_the_closed_shell_at_this_structure_and_k_point_eV": 4.01, "nearest_and_most_shifted_atoms": {"columns": "atom, x, y and z (Å from the defect's middle), Bader charge (e), and initial-state shift (eV; Mg 2p, O 1s and Pb 4f) from its own site in the perfect crystal, or for one of the defect's own atoms from its reference", "rows": ["Pb1 0.000 0.000 0.000 +1.19 -2.54", "O2 0.002 -0.001 -2.333 -1.59 -0.11", "O3 -2.334 -0.001 -0.003 -1.59 -0.11", "O4 2.334 -0.002 0.001 -1.59 -0.11", "O5 -0.001 -2.335 -0.001 -1.59 -0.11", "O6 0.000 2.336 0.000 -1.59 -0.11", "O7 -0.003 -0.001 2.336 -1.59 -0.11", "Mg8 2.142 0.000 2.148 +1.67 +0.17", "Mg9 2.147 -0.001 -2.143 +1.67 +0.17", "Mg10 -2.146 -0.001 2.145 +1.67 +0.17", "Mg11 -2.145 0.000 -2.146 +1.67 +0.17", "Mg12 0.001 -2.147 -2.145 +1.67 +0.16", "Mg13 2.145 2.148 0.001 +1.67 +0.17", "Mg14 -2.145 2.147 -0.001 +1.67 +0.17", "Mg15 0.001 2.147 -2.146 +1.67 +0.17", "Mg16 -0.001 2.146 2.147 +1.67 +0.17", "Mg17 0.005 -0.001 -4.279 +1.66 -0.29", "Mg18 4.280 0.000 0.006 +1.66 -0.29", "Mg19 -4.280 -0.001 -0.005 +1.66 -0.29", "Mg20 -0.006 -0.001 4.282 +1.66 -0.29", "Mg21 0.000 -4.283 0.001 +1.66 -0.28", "Mg22 0.000 4.283 0.001 +1.66 -0.28"]}, "references": {"Pb_Mg(+2)": "One Pb lies on a 6-fold site of Mg, with 6 O at 2.14 to 2.15 Å."}, "primitive_cell_Å": ["2.1019 -2.1019 0.0000", "-2.1019 0.0000 -2.1019", "2.1019 2.1019 0.0000"], "supercell_matrix": [[1, 4, 5], [-1, -2, 3], [3, -2, -1]], "nearest_image_Å": 12.6}, "run_times": ["r²SCAN relaxation in VASP, with core levels and a triplet's single point, 2 runs (160 atoms): 440 to 454 s each on 16 vCPUs (Intel Xeon).", "r²SCAN relaxation of the perfect cell in VASP, with core levels and Bader charges (160 atoms): 262 s on 16 vCPUs (AMD EPYC).", "r²SCAN single point in VASP, and its Bader charges in critic2, 3 runs (160 atoms): 240 to 300 s each on 16 vCPUs (AMD EPYC, Intel Xeon).", "r²SCAN single points without a core hole and with each, in VASP, from a semilocal warm-up, 4 runs (160 atoms): 244 to 1,289 s each on 16 vCPUs (AMD EPYC, Intel Xeon).", "HSE06 single point without a core hole, in VASP, from a semilocal warm-up, 3 runs (160 atoms): 462 to 880 s each on 16 vCPUs (AMD EPYC, Intel Xeon).", "HSE06 single point with a core hole, in VASP, from a semilocal warm-up, 6 runs (160 atoms): 534 to 1,002 s each on 16 vCPUs (AMD EPYC, Intel Xeon).", "PBEsol single points without a core hole and with each, in VASP, from a semilocal warm-up, 4 runs (160 atoms): 115 to 203 s each on 16 vCPUs (AMD EPYC, Intel Xeon).", "PBEsol single point without a core hole, in VASP, from a semilocal warm-up (160 atoms): 59 s on 16 vCPUs (AMD EPYC)."]}